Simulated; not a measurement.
{"formula": "HfZr2Ni2Pd2As4", "space_group": "Pm", "property": "band gap", "method": {"name": "HSE06, without phonons or spin–orbit coupling, but for the values that name the coupling", "program": "dft", "known_error": "In our tests HSE06 closed several narrow gaps, of up to 0.3 eV, and an optical one of 0.75 eV. A zero can also be false where the real crystal has a lower symmetry."}, "values": {"band_gap_eV": 0.0, "band_gap_with_spin_orbit_eV": 0.0}, "structure": {"cell": {"a": 6.595, "b": 3.861, "c": 7.388, "beta": 91.04}, "sites": [["Hf", "1a", 0, 0, 0], ["Zr", "1b", 0.0661, 0.5, 0.6148], ["Zr", "1b", 0.5546, 0.5, 0.4806], ["Ni", "1a", 0.9101, 0, 0.3606], ["Ni", "1b", 0.151, 0.5, 0.2491], ["Pd", "1a", 0.3753, 0, 0.7455], ["Pd", "1b", 0.6774, 0.5, 0.873], ["As", "1a", 0.2755, 0, 0.399], ["As", "1a", 0.7804, 0, 0.6662], ["As", "1b", 0.282, 0.5, 0.9504], ["As", "1b", 0.7826, 0.5, 0.1961]], "relaxed_in": "r²SCAN", "starting_structure": "a calculated one from the Open Quantum Materials Database"}, "ground_state": {"method": "r²SCAN", "program": "dft", "energy_above_hull_meV_per_atom": 12, "band_gap_eV": 0.0, "band_gap_with_spin_orbit_eV": 0.0, "magnetic_order": "none"}, "notes_on_the_results": {"notes": ["The valence and conduction bands overlap, by at least 0.56 eV.", "When HSE06 is made self-consistent with spin–orbit coupling, any gap is still under 0.05 eV."]}, "run_times": {"this_property": ["HSE06 single point with band energies (11 atoms, 105 k-points, bands at 13 k-points): 8.1 min on 16 vCPUs (AMD EPYC).", "HSE06+SOC single point with band energies (11 atoms, 105 k-points, bands at 3 k-points): 24 min on 32 vCPUs (AMD EPYC).", "Together these used 15 vCPU-hours."]}}